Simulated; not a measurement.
{"formula": "Ti2GeC", "space_group": "P6_3/mmc", "property": "orbital make-up of the electronic states", "method": {"name": "r²SCAN, with Löwdin's projections of the states", "program": "our DFT code", "known_error": "In our tests on 61 crystals, our DFT code and VASP agreed within 0.05 eV on a centre and 1 point on a share nine times in ten, but another choice of orbitals often changes a share by 10 to 60% of itself, and typically moves a centre by 0.1 eV, or by 0.3 for an early metal's d and 0.7 for a metal's p."}, "notes": ["Our DFT code projects the states on free atoms' orbitals, made orthogonal by Löwdin's method, and our own script averages over energy, so counts and shares are approximate.", "A shell's centre is the mean energy of the middle 80% of its filled states, over all its element's atoms, and its marks are the means around their 10% and 90% points. Its count includes its share of the bonds, so a formally empty shell has one too.", "Energies are from the Fermi level, and states are counted down to −17 eV. A shell may have gaps between its marks, so its centre is a mean and needn't be a level. Weight in a distant band can pull a mark far out, and the centre too.", "Densities of states are of both spins, and are converged to about 5%, except beside narrow peaks and in dips. Those at the Fermi level are averaged over about 0.1 eV, so beside a steep edge they take in its tail.", "The rest of the states lies in shells that aren't named, such as most elements' outer s, or in no orbital, as between the atoms. Most metals' empty p shells aren't projected on, so their neighbours' counts and shares take in part of that weight."], "values": {"filled_shells": {"Ti 3d": {"electrons_per_atom": 2.9, "centre_eV": -2.69, "lower_mark_eV": null, "upper_mark_eV": -0.5}, "Ge 4s": {"electrons_per_atom": 1.5, "centre_eV": -8.76, "lower_mark_eV": -11.0, "upper_mark_eV": -4.7}, "Ge 4p": {"electrons_per_atom": 2.9, "centre_eV": -3.23, "lower_mark_eV": null, "upper_mark_eV": -1.5}, "C 2p": {"electrons_per_atom": 3.4, "centre_eV": -3.69, "lower_mark_eV": -5.1, "upper_mark_eV": -2.6}}, "states_at_the_fermi_level_per_eV_per_atom": 0.39, "mean_states_per_eV_per_atom_in_ranges_from_the_fermi_level": {"−1.5 to 0 eV": 0.34, "−0.3 to 0 eV": 0.36, "0 to 0.3 eV": 0.42, "0 to 1.5 eV": 0.6}, "shares_at_the_fermi_level_percent": {"Ti 3d": 81, "Ge 4p": 12, "C 2p": 2, "Ge 4s": 1, "the rest": 4}, "states_at_the_fermi_level_per_eV_per_atom_of_its_element": {"Ti 3d": 0.63, "Ge 4s": 0.011, "Ge 4p": 0.19, "C 2p": 0.038}}, "structure": {"cell": {"a": 3.086, "c": 12.896}, "sites": [["Ti", "4f", "1/3", "2/3", 0.5893], ["Ge", "2c", "1/3", "2/3", 0.25], ["C", "2a", 0, 0, 0]], "relaxed_in": "r²SCAN", "starting_structure": "a calculated one from the Materials Project"}, "ground_state": {"method": "r²SCAN", "program": "our DFT code", "energy_above_hull_meV_per_atom": 0, "magnetic_order": "none"}, "notes_on_the_results": {"notes": ["Part of Ti 3d lies far down, among the s bands, which pull its lower mark down to −7.1 eV, so that isn't given as a value.", "Part of Ge 4p lies far down, among the s bands, which pull its lower mark down to −7.4 eV, so that isn't given as a value.", "Within 1.5 eV of the Fermi level the density of states, per eV and atom and averaged over about 0.1 eV, is highest (0.87) at +1.40 eV. Within 1.5 eV of the Fermi level it is lowest (0.26) at −0.75 eV."]}, "run_times": {"this_property": ["Our DFT code, r²SCAN single point with density of states (8 atoms, 507 k-points, 2,880-point k-mesh for the density of states): 13 s on 4 vCPUs (AMD EPYC)."]}}